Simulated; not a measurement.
{"material": "amorphous SiO₂/largely crystalline HfO₂ with an oxide layer of 50% B and 50% Pa, at 3.6×10¹⁴ cations/cm²", "family": "thinner and thicker dipole layers between amorphous silica and largely crystalline hafnia", "design": {"dopant": "Pa", "codopant": "B", "share": 50, "cations": 4}, "added_cations_1e14_per_cm2": {"B": 1.81, "Pa": 1.81}, "method": "Learned potentials made this structure. NEP89 quenched the two films, and PET-MAD relaxed them, and then, with every mass set to 25 u, melted the middle of the stack at 5000 K, held it at 3200 K for 4.5 ps, cooled it to 1400 K in 9 ps and then to 100 K, and relaxed it. r²SCAN at 500 eV (PAW, Γ point, dipole correction) then relaxed it for up to 12 steps, towards 0.12 eV/Å. Atoms tagged 0 stayed where the potentials put them, and those tagged 2 moved as one body. The undoped stacks' and crystalline oxides' values were calculated beforehand in the DFT code, with the same PAW files. A threshold shift is the vacuum step of a blank, which is the same stack with a layer of HfO₂, less this stack's. The blank's layer has as many cations as this one. What HSE06 adds to the blank is taken from a blank with eight. No cell was tested for whether bonds still join the silica to the hafnia.", "check_against_measurements": "At this dose the method failed its check. With La, Al and Y, mean shifts from the blank were 0.165 V off, where predicting no shift gives 0.166, though the three came out in the measured order. From the stack with no layer, which wasn't the check's zero, they were 0.05 V off. The measured values were interpolated or scaled from other doses, and the other elements and quantities are unchecked at this one. No measured shift was compared for B. No measured shift was compared for Pa.", "limits": "There is no silicon channel, gate metal or fixed charge, and the layer was put at the interface by hand. The potentials have no explicit long-range electrostatics. PET-MAD's energies favour large dipoles more than r²SCAN's do, so it probably exaggerates differences between layers. The slab's free faces can set its gap. The melt's height is fixed by an assumed volume for each oxide, which the added thickness mostly repeats.", "note": "This is one small glass. Its step scatters from glass to glass by 0.6 to 1.2 V, depending on the layer, so only the mean of many is a prediction. A state's shares are as the DFT code divides it among the atoms, and another division would give other shares.", "zero_of_the_shifts": "The blank only adds HfO₂ to HfO₂, which should shift nothing, yet its vacuum step lies 0.21 ± 0.05 V from that of the stack with no layer, for an unknown cause. So the zero of these shifts is unsure by about that much, and those from the blank were mostly more negative than the measured ones.", "threshold_shift_of_all_cells_V": {"mean": -0.231, "standard_error": 0.065, "cells": 126, "mean_from_the_stack_with_no_layer": -0.014}, "r2SCAN": {"vacuum_step_hafnia_less_silica_eV": -1.303, "slab_gap_eV": 2.811, "highest_filled_state_shares": {"O": 0.95, "Si": 0.0, "Hf": 0.05, "Pa": 0.0, "B": 0.0}, "lowest_empty_state_shares": {"O": 0.1, "Si": 0.0, "Hf": 0.01, "Pa": 0.89, "B": 0.0}, "threshold_shift_V": -0.579, "largest_force_left_eV_per_angstrom": 0.113, "dopants": {"B": {"effective_coordination_number": 2.99, "oxygen_bond_angstrom": 1.379, "share_of_its_oxygens_on_Si": 0.67, "share_of_its_oxygens_on_Hf": 0.5}, "Pa": {"effective_coordination_number": 4.78, "oxygen_bond_angstrom": 2.128, "share_of_its_oxygens_on_Si": 0.2, "share_of_its_oxygens_on_Hf": 0.8}}, "Si_O_Si_bridges": 40, "oxygens_on_one_Si": 16, "O_O_bonds": 0}, "structure_from_the_learned_potentials": {"cell_angstrom": [10.5, 10.5, 28.0], "elements": "O O Si O O O O Si O O O Si O O O Si O Si Si O O O O O O O Si O Si Si O O O Si O O Si O Si O Si O O O O Si O O Si O Si O O O O Si O O Si O O Si Si O O Si Si O Si Si O O O Hf O Hf O Hf Hf Hf Hf Hf O O O O O Hf O O O O O O O Hf O Hf O Hf O Hf O O Hf O Hf O Hf O O O Hf O O O O Hf O O O O O Hf O Hf Hf O O O Hf O Hf O O O O Hf O Hf O O O O O O Pa O B O B O O O O Pa", "tags": "011101100111100111110100110110010101000001100110000011000111101100001101111222121222221211121211222122211122121111222122121211211211111122222121111111111111", "positions_angstrom": [[8.967, 6.445, 8.276], [8.531, 10.318, 10.826], [1.52, 3.262, 11.91], [5.102, 6.944, 9.675], [9.405, 0.626, 8.162], [0.874, 6.142, 14.457], [9.156, 4.883, 10.351], [9.169, 3.607, 6.407], [5.308, 5.463, 5.448], [5.843, 2.612, 13.651], [8.954, 8.843, 13.215], [1.177, 7.606, 15.054], [5.924, 9.47, 10.33], [7.286, 8.563, 8.039], [1.901, 3.538, 7.689], [0.842, 0.516, 11.842], [7.429, 0.425, 13.204], [2.069, 4.376, 9.054], [9.626, 10.347, 9.582], [2.837, 9.41, 9.761], [4.008, 9.13, 7.528], [3.641, 4.765, 9.279], [6.119, 5.39, 7.881], [0.86, 5.498, 8.949], [4.072, 0.077, 11.657], [10.038, 0.618, 12.776], [3.455, 10.267, 8.524], [7.901, 3.116, 11.953], [3.03, 9.355, 11.379], [6.698, 5.622, 6.329], [3.082, 10.198, 5.367], [0.417, 0.538, 10.261], [2.336, 0.606, 7.7], [8.682, 10.276, 12.463], [7.866, 4.524, 5.982], [8.899, 5.304, 12.952], [9.377, 0.523, 6.535], [7.292, 7.122, 5.973], [1.704, 3.716, 6.086], [3.676, 7.601, 5.233], [1.979, 0.696, 6.105], [1.615, 9.628, 12.088], [5.837, 7.522, 12.143], [3.804, 6.419, 7.413], [4.608, 0.813, 9.047], [8.776, 0.625, 18.959], [5.968, 1.738, 11.026], [8.884, 2.026, 6.083], [8.414, 7.812, 8.95], [9.402, 3.874, 7.992], [4.685, 5.792, 8.604], [0.396, 0.261, 5.958], [1.751, 3.487, 10.34], [2.329, 4.154, 12.939], [2.661, 4.949, 5.523], [9.754, 5.168, 8.897], [0.123, 4.007, 5.725], [9.011, 4.389, 17.101], [6.286, 2.922, 12.073], [5.553, 4.354, 11.993], [7.641, 7.478, 10.322], [7.172, 8.71, 6.406], [9.078, 4.208, 11.782], [1.846, 1.71, 12.195], [8.358, 9.813, 6.036], [4.127, 9.036, 5.912], [3.829, 6.07, 5.83], [2.122, 2.226, 5.529], [6.092, 7.865, 10.577], [5.203, 0.416, 10.536], [5.762, 9.239, 5.74], [9.707, 8.771, 9.171], [0.445, 6.94, 18.893], [0.455, 3.208, 17.511], [6.46, 1.114, 16.817], [3.816, 9.386, 21.232], [0.315, 5.504, 22.712], [2.064, 1.549, 22.336], [6.453, 1.055, 14.769], [7.312, 4.142, 21.242], [5.446, 5.389, 18.57], [2.065, 6.801, 22.34], [9.055, 5.552, 20.761], [7.317, 7.95, 22.767], [9.052, 0.301, 20.749], [0.314, 7.947, 22.763], [7.948, 9.007, 15.402], [0.314, 4.138, 21.238], [7.082, 6.694, 18.377], [9.148, 7.211, 17.173], [3.847, 9.668, 19.196], [5.567, 8.271, 20.952], [3.99, 6.688, 18.015], [2.063, 5.551, 20.757], [9.544, 1.846, 18.198], [2.013, 4.528, 14.886], [7.312, 2.697, 22.765], [7.314, 9.388, 21.233], [9.061, 3.025, 20.949], [9.039, 5.768, 18.674], [9.064, 8.271, 20.948], [0.313, 9.387, 21.234], [7.309, 0.255, 22.707], [0.198, 4.388, 19.109], [5.285, 4.853, 13.958], [8.985, 9.865, 17.882], [9.06, 1.551, 22.335], [5.563, 3.025, 20.951], [5.573, 0.133, 18.502], [5.566, 5.554, 20.759], [10.272, 8.474, 15.193], [7.009, 5.288, 14.885], [2.237, 0.313, 18.616], [1.792, 4.706, 16.985], [3.816, 0.252, 22.705], [2.066, 3.022, 20.946], [0.315, 2.695, 22.758], [0.197, 8.504, 17.619], [5.562, 0.302, 20.747], [3.815, 7.946, 22.763], [7.476, 4.278, 19.164], [2.065, 8.272, 20.948], [5.852, 3.984, 17.233], [5.566, 6.801, 22.345], [1.648, 7.373, 16.623], [7.408, 2.872, 17.519], [5.562, 1.548, 22.336], [1.865, 2.15, 18.218], [5.576, 9.025, 17.052], [0.306, 0.254, 22.705], [7.489, 8.425, 17.369], [2.374, 8.516, 14.48], [2.27, 5.848, 18.55], [3.718, 4.443, 19.184], [0.556, 9.714, 19.195], [7.033, 9.362, 19.146], [7.311, 5.505, 22.723], [9.063, 6.802, 22.344], [3.811, 2.694, 22.765], [3.814, 4.138, 21.239], [2.061, 0.299, 20.753], [0.358, 3.376, 15.331], [3.814, 5.504, 22.714], [3.906, 0.578, 17.254], [7.944, 2.654, 15.427], [3.521, 7.937, 11.943], [3.656, 9.338, 15.992], [3.912, 4.254, 15.164], [4.563, 7.378, 12.634], [4.381, 6.622, 13.742], [9.004, 8.763, 14.591], [7.312, 1.389, 19.07], [1.643, 9.898, 16.898], [4.814, 10.414, 14.666], [10.424, 3.429, 12.182], [8.904, 4.502, 14.891]]}, "structure_after_r2SCAN": {"cell_angstrom": [10.5, 10.5, 28.0], "elements": "O O Si O O O O Si O O O Si O O O Si O Si Si O O O O O O O Si O Si Si O O O Si O O Si O Si O Si O O O O Si O O Si O Si O O O O Si O O Si O O Si Si O O Si Si O Si Si O O O Hf O Hf O Hf Hf Hf Hf Hf O O O O O Hf O O O O O O O Hf O Hf O Hf O Hf O O Hf O Hf O Hf O O O Hf O O O O Hf O O O O O Hf O Hf Hf O O O Hf O Hf O O O O Hf O Hf O O O O O O Pa O B O B O O O O Pa", "tags": "011101100111100111110100110110010101000001100110000011000111101100001101111222121222221211121211222122211122121111222122121211211211111122222121111111111111", "positions_angstrom": [[8.967, 6.445, 8.276], [8.509, 10.385, 10.84], [1.388, 3.242, 11.885], [5.093, 6.948, 9.667], [9.405, 0.626, 8.162], [0.819, 6.542, 14.507], [9.109, 4.928, 10.34], [9.169, 3.607, 6.407], [5.308, 5.463, 5.448], [5.824, 2.632, 13.761], [8.757, 8.998, 13.341], [1.065, 7.991, 15.132], [5.916, 9.458, 10.364], [7.286, 8.563, 8.039], [1.901, 3.538, 7.689], [0.836, 0.528, 11.847], [7.459, 0.696, 13.2], [2.073, 4.375, 9.056], [9.611, 10.37, 9.593], [2.8, 9.405, 9.731], [4.008, 9.13, 7.528], [3.644, 4.764, 9.27], [6.119, 5.39, 7.881], [0.86, 5.498, 8.949], [4.023, 0.022, 11.656], [10.057, 0.605, 12.815], [3.455, 10.267, 8.524], [7.706, 3.313, 11.985], [2.97, 9.318, 11.342], [6.698, 5.622, 6.329], [3.082, 10.198, 5.367], [0.4, 0.567, 10.273], [2.336, 0.606, 7.7], [8.633, 10.406, 12.475], [7.866, 4.524, 5.982], [9.12, 5.245, 12.959], [9.377, 0.523, 6.535], [7.292, 7.122, 5.973], [1.704, 3.716, 6.086], [3.676, 7.601, 5.233], [1.979, 0.696, 6.105], [1.562, 9.612, 12.054], [5.732, 7.467, 12.141], [3.804, 6.419, 7.413], [4.608, 0.813, 9.047], [8.585, 1.027, 19.079], [5.92, 1.696, 11.1], [8.884, 2.026, 6.083], [8.414, 7.812, 8.95], [9.402, 3.874, 7.992], [4.685, 5.792, 8.604], [0.396, 0.261, 5.958], [1.794, 3.496, 10.357], [1.918, 4.263, 12.982], [2.661, 4.949, 5.523], [9.754, 5.168, 8.897], [0.123, 4.007, 5.725], [8.807, 4.772, 17.156], [6.146, 2.899, 12.145], [5.226, 4.222, 12.031], [7.626, 7.482, 10.327], [7.172, 8.71, 6.406], [9.031, 4.182, 11.736], [1.842, 1.725, 12.224], [8.358, 9.813, 6.036], [4.127, 9.036, 5.912], [3.829, 6.07, 5.83], [2.122, 2.226, 5.529], [6.072, 7.85, 10.591], [5.166, 0.392, 10.554], [5.762, 9.239, 5.74], [9.687, 8.786, 9.213], [0.258, 7.312, 18.956], [0.26, 3.602, 17.589], [6.29, 1.465, 16.95], [3.627, 9.783, 21.328], [0.125, 5.902, 22.808], [1.874, 1.946, 22.431], [6.548, 1.099, 14.924], [7.122, 4.539, 21.338], [5.264, 5.768, 18.658], [1.875, 7.198, 22.436], [8.865, 5.949, 20.856], [7.127, 8.347, 22.863], [8.863, 0.698, 20.845], [0.125, 8.344, 22.859], [7.839, 9.616, 15.496], [0.124, 4.536, 21.333], [6.89, 7.093, 18.476], [8.942, 7.632, 17.264], [3.652, 10.07, 19.277], [5.378, 8.668, 21.047], [3.809, 7.048, 18.08], [1.874, 5.948, 20.853], [9.345, 2.25, 18.313], [1.82, 4.828, 14.887], [7.122, 3.094, 22.861], [7.124, 9.785, 21.328], [8.871, 3.422, 21.044], [8.851, 6.145, 18.744], [8.874, 8.668, 21.044], [0.124, 9.784, 21.33], [7.119, 0.652, 22.802], [0.016, 4.776, 19.182], [5.064, 4.749, 13.984], [8.81, 10.27, 18.001], [8.87, 1.948, 22.43], [5.373, 3.422, 21.047], [5.39, 0.532, 18.622], [5.376, 5.951, 20.854], [10.125, 8.85, 15.301], [6.832, 5.38, 14.724], [2.035, 0.718, 18.734], [1.601, 5.083, 17.023], [3.626, 0.649, 22.801], [1.876, 3.419, 21.042], [0.125, 3.092, 22.854], [0.029, 8.886, 17.709], [5.372, 0.699, 20.843], [3.625, 8.343, 22.858], [7.288, 4.669, 19.248], [1.875, 8.669, 21.044], [5.696, 4.393, 17.28], [5.376, 7.198, 22.441], [1.496, 7.78, 16.709], [7.223, 3.244, 17.616], [5.373, 1.945, 22.431], [1.662, 2.547, 18.308], [5.406, 9.409, 17.193], [0.117, 0.651, 22.801], [7.303, 8.843, 17.514], [2.277, 8.909, 14.58], [2.087, 6.202, 18.611], [3.538, 4.822, 19.267], [0.378, 10.097, 19.285], [6.87, 9.773, 19.26], [7.122, 5.902, 22.818], [8.874, 7.199, 22.44], [3.622, 3.091, 22.86], [3.625, 4.535, 21.335], [1.872, 0.696, 20.848], [0.154, 3.713, 15.401], [3.625, 5.901, 22.81], [3.725, 0.985, 17.344], [7.85, 2.858, 15.566], [3.417, 7.876, 11.867], [3.487, 9.781, 16.13], [3.636, 4.246, 15.182], [4.434, 7.288, 12.566], [4.179, 6.504, 13.642], [8.873, 9.15, 14.701], [7.122, 1.797, 19.202], [1.489, 10.284, 17.01], [4.812, 10.617, 14.807], [10.265, 3.179, 11.913], [8.715, 4.683, 14.915]]}, "run_times": ["melt and quench of 2 cells with the learned potential PET-MAD, 64 runs (156 atoms): 2,902 to 4,770 s each on 4 vCPUs (AMD EPYC).", "r²SCAN relaxation, 127 runs (156 atoms): 248 to 3,036 s each on 16 vCPUs (AMD EPYC, Intel Xeon).", "HSE06 single point, 4 runs (156 atoms): 382 to 562 s each on 16 vCPUs (AMD EPYC)."]}